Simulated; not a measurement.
{"formula": "In(SeO4)F", "space_group": "C2/m", "property": "band gap", "method": {"name": "HSE06, without phonons or spin–orbit coupling, but for the values that name the coupling", "program": "dft"}, "notes": ["HSE06's band edges were sought on its k-mesh, at points where the ground state's bands lie at or near their edges, and where its own levels pointed to a narrower gap. So a place that symmetry doesn't fix is usually taken from those bands, and is only rough.", "Coordinates of k are in the reciprocal axes of the conventional cell."], "structure": {"cell": {"a": 8.414, "b": 6.833, "c": 8.265, "beta": 117.86}, "sites": [["In", "4i", 0.0435, 0, 0.2182], ["Se", "4i", 0.3393, 0, 0.6801], ["O", "4i", 0.1443, 0, 0.6779], ["O", "4i", 0.2962, 0, 0.463], ["O", "8j", 0.0366, 0.3115, 0.2135], ["F", "4i", 0.169, 0, 0.0505]], "relaxed_in": "r²SCAN", "starting_structure": "a calculated one from the Alexandria database"}, "values": {"band_gap_eV": 4.59, "gap_type": "indirect, but nearly direct", "valence_top_at": "near k = (0, 0.47, 0)", "conduction_bottom_at": "Γ", "least_direct_gap_eV": 4.6, "least_direct_gap_at": "Γ", "band_gap_with_spin_orbit_eV": 4.6}, "ground_state": {"method": "r²SCAN", "program": "dft", "energy_above_hull_meV_per_atom": 32, "band_gap_eV": 3.35, "magnetic_order": "none"}, "notes_on_the_results": {"notes": ["The gap with spin–orbit coupling is HSE06's, plus the 0.01 eV that the coupling adds to the gap in r²SCAN on this structure."], "on_the_method": {"known_error": "In our tests on crystals other than halides to which it gave 4 to 6 eV, HSE06 missed 14 measured band gaps by 0.4 eV on average, nearly always too narrow, and 28 edges of absorption by as much, either way."}}, "run_times": {"this_property": ["HSE06 single point with band energies (14 atoms, 30 k-points, bands at 5 k-points): 28 s on 16 vCPUs (AMD EPYC).", "r²SCAN+SOC single point with band energies (14 atoms, 50 k-points, with a search for the band edges over many further k-points): 14 s on 16 vCPUs (AMD EPYC).", "Together these used 11 vCPU-minutes.", "Of these, the runs added for a study of the band edges with spin–orbit coupling (methods run: r²SCAN+SOC) used 3.7 vCPU-minutes.", "A calculation may also rest on runs that weren't added for it."]}}